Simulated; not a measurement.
{"conductor": "W (bcc)", "grain_boundary": "asymmetric 52.2° boundary (3 -4 0)/(2 -11 10) (Σ75)", "guest": "C", "series": ["One C atom in each repeat of the asymmetric 52.2° boundary (3 -4 0)/(2 -11 10) (Σ75) of W (bcc)"], "method_of_the_energies": "Plane-wave PAW DFT in our DFT code, at 0 K, without vibrations or spin–orbit coupling. The periodic cell has 294 atoms, and two boundaries about 16 Å apart, which an inversion makes alike. r²SCAN relaxed its atoms (to 0.015 eV/Å, on a coarser mesh, and without the program's test for saddles) and its third vector. The energies are single points on a mesh of 14 k-points in the whole zone, in a single layer along the normal, with a Gaussian smearing of 0.15 eV extrapolated to none, and with the search for lower electronic states on. Those in PBEsol and RPBE are on r²SCAN's structures, scaled evenly to each method's own bulk volume. The plane waves fade out smoothly around 540 eV in r²SCAN, 510 eV in PBEsol and 510 eV in RPBE. The segregation energy is the cost of moving the guest to the boundary from the perfect crystal, so a negative one favours the boundary. In the perfect crystal the guest has the lowest of 2 forms that r²SCAN relaxed, in holes that a learned potential proposed or in an atom's place. That cell is fixed, and has 144 sites and 64 k-points. Any of the host's atoms that are gained or lost count at the bulk's energy. The clean boundary has the same cutoffs and k-points.", "method_of_the_resistance": "Landauer transmission at zero bias between two semi-infinite perfect crystals, from plane-wave PAW DFT in our DFT code, in r²SCAN, PBEsol and LAK (the meta-GGA of Lebeda, Aschebrock and Kümmel), all on one structure. The junction's potential comes from a slab of 430 atoms, with about 15 Å or more of each crystal, k-points that span 38 Å or more, a Gaussian smearing of 0.1 eV and no search for lower electronic states. Each crystal's potential comes from a bulk run of its own. The plane waves fade out smoothly around 540 eV in r²SCAN, 510 eV in PBEsol and 570 eV in LAK. The conductance per area, G, is averaged over the electrons' energies at 300 K, with the atoms at rest, and is summed over 32 inequivalent k-points in r²SCAN, on a fixed mesh of 10×6. With G₁ and G₂ the perfect crystals' ballistic conductances, the specific resistance is 1/G − (1/G₁ + 1/G₂)/2, a formula that takes the arriving electrons' directions to be randomised. 1 fΩ m² is 10⁻¹⁵ Ω m². The junction is one boundary of the periodic cell, cut midway to the next on each side, and not relaxed again. The program's second, refined self-consistent run was left out.", "structure_found_by": "The clean boundary is the lowest that r²SCAN relaxed after a search on learned potentials. The learned potential PET-MAD relaxed one C atom in each of 248 of the boundary's holes, which gave 135 unlike sites that lie within 4 Å of its plane and beside a disturbed atom. This series takes that potential's three lowest, and others spread evenly over its ranks. This one was number 3 from the lowest, and r²SCAN relaxed it, with no annealing. The guests repeat with the cell.", "tests": "For three lone O and C atoms at such boundaries in Ru and Cu, finer meshes at the boundary changed the segregation energy by at most 0.025 eV (2.5%). A finer sum over k-points, with 15 Å of each crystal in place of 11, changed the added resistance by at most 3% of itself. Thicker grains weren't tested with a guest. Without one, grains about 1.7 times as thick changed the resistance by 7% in MoSi2, by 4% in Cu and by under 2% in seven other conductors. On 15 ordered grain boundaries in 11 conductors, 25 Å of each crystal in the slab changed the resistance by at most 0.5%. As a second code, SIESTA with TBtrans repeated 21 of our smaller general boundaries and faults in PBEsol, on the same structures and by the same formula. Of those, 9 had guests, and all were drawn at random. Our DFT code's whole resistance differed from SIESTA's by a median 0.9%, and by at most 19%.", "lab_check": "We found no usable measurement of what a known amount of an impurity adds to a boundary's resistance. On elemental metals' clean boundaries this method missed its lab check, as in earlier studies, since real polycrystals resisted up to several times as much. These energies haven't been compared with measurements.", "geometry": {"chosen": "At random, from the boundaries with unlike planes on the two sides that fit a small periodic cell, are turned by over 15° and lie over 10° from a symmetric one, leaving out those near Σ3 to Σ11. It stands for a general boundary, but isn't a draw from a real film's.", "lower grain": {"plane": "(3 -4 0)", "along_x": "[0 0 -1]"}, "upper grain": {"plane": "(2 -11 10)", "along_x": "[-1 -2 -2]"}, "disorientation_deg": 52.2, "that_smallest_equivalent_rotation's_axis_from_the_boundary's_normal_deg": 90, "sigma": 75, "largest_strain_of_either_grain_in_the_plane_percent": 0.0, "r²SCAN_lattice_constants_A": [3.169, 3.169, 3.169]}, "guests_per_nm2": 0.66, "segregation_energy_eV": {"r²SCAN": -2.61, "PBEsol": -2.55, "RPBE": -2.35}, "resistance": {"r²SCAN": {"specific_resistance_fOhm_m2": 1.61, "conductance_per_fOhm_m2": 0.353, "perfect_crystal's_ballistic_conductance_per_fOhm_m2": {"lower grain": 0.812, "upper grain": 0.82}, "percent_of_channels_reflected": {"lower grain": 56.5, "upper grain": 56.9}, "percent_that_must_reflect_for_want_of_a_channel_at_the_same_wavevector_of_this_cell": {"lower grain": 9.0, "upper grain": 9.0}, "change_in_the_resistance_on_every_other_k_point_percent": -1.2}, "PBEsol": {"specific_resistance_fOhm_m2": 1.47, "conductance_per_fOhm_m2": 0.3858, "perfect_crystal's_ballistic_conductance_per_fOhm_m2": {"lower grain": 0.887, "upper grain": 0.899}, "percent_of_channels_reflected": {"lower grain": 56.5, "upper grain": 57.1}, "percent_that_must_reflect_for_want_of_a_channel_at_the_same_wavevector_of_this_cell": {"lower grain": 8.0, "upper grain": 9.0}, "change_in_the_resistance_on_every_other_k_point_percent": 0.7}, "LAK": {"specific_resistance_fOhm_m2": 1.96, "conductance_per_fOhm_m2": 0.2967, "perfect_crystal's_ballistic_conductance_per_fOhm_m2": {"lower grain": 0.711, "upper grain": 0.707}, "percent_of_channels_reflected": {"lower grain": 58.2, "upper grain": 58.0}, "percent_that_must_reflect_for_want_of_a_channel_at_the_same_wavevector_of_this_cell": {"lower grain": 9.0, "upper grain": 9.0}, "change_in_the_resistance_on_every_other_k_point_percent": -3.8}, "PBEsol+SOC": {"no_result": "It ran out of memory."}}, "its_range_across_methods_as_percent_of_their_mean": 29.0, "resistivity_that_one_such_boundary_across_a_line_every_10_nm_would_add_uOhm_cm": {"r²SCAN": 16.1, "PBEsol": 14.7, "LAK": 19.6}, "the_clean_boundary": {"r²SCAN_energy_J_m2": 2.64, "specific_resistance_fOhm_m2": {"r²SCAN": 1.63, "PBEsol": 1.48, "LAK": 2.01}}, "added_resistance": {"fOhm_m2": {"r²SCAN": -0.019, "PBEsol": -0.005, "LAK": -0.046}, "as_percent_of_the_clean": {"r²SCAN": -1.1, "PBEsol": -0.3, "LAK": -2.3}, "agreement": "It's within our margin of 1.5% in some of the methods.", "fOhm_m2_on_every_other_k_point": {"r²SCAN": -0.016, "PBEsol": -0.005, "LAK": -0.024}}, "the_boundary": {"about": "In r²SCAN, against the perfect crystal with as many atoms. An atom is disturbed if its dozen or so nearest neighbours lie, as a root mean square, over 0.27 Å from their places on either side. Those counts, the distances and the holes are of the host's atoms alone. A guest's neighbours reach to 1.25 times its shortest bond to another element, allowing for the atoms' sizes.", "guests": [{"height_over_the_boundary's_plane_A": 0.5, "neighbours_A": [["W", 2.12], ["W", 2.13], ["W", 2.28], ["W", 2.31], ["W", 2.34], ["W", 2.37]], "Voronoi_volume_A3": 12.4, "Bader_charge_e": -1.47}], "the_guest_in_the_bulk": {"sort": "an added atom", "neighbours_A": [["W", 1.93], ["W", 1.93], ["W", 2.2], ["W", 2.2], ["W", 2.2], ["W", 2.2]], "Voronoi_volume_A3": 9.3, "Bader_charge_e": -1.73}, "farthest_that_a_host_atom_moved_A": 0.19, "with_the_guests": {"repeat's_area_A2": 150.6, "excess_volume_A3_per_A2": 0.29, "disturbed_atoms_per_nm2": 31.2, "thickness_of_their_layer_A": 5.3, "change_in_pairs_within_3.83_A_per_nm2": {"W–W": -8.6}, "shortest_distances_A": {"W–W": {"here": 2.44, "in_the_bulk": 2.74}}, "roomiest_hole's_distance_to_its_atoms_A": {"here": 2.29, "in_the_bulk": 1.77}}, "clean": {"repeat's_area_A2": 150.6, "excess_volume_A3_per_A2": 0.27, "disturbed_atoms_per_nm2": 31.2, "thickness_of_their_layer_A": 5.3, "change_in_pairs_within_3.83_A_per_nm2": {"W–W": -8.0}, "shortest_distances_A": {"W–W": {"here": 2.43, "in_the_bulk": 2.74}}, "roomiest_hole's_distance_to_its_atoms_A": {"here": 2.26, "in_the_bulk": 1.77}}}, "structure": {"repeat_in_the_plane_A": [[9.507, 0.0, 0.0], [-3.169, 15.8449, 0.0]], "lower_crystal": {"fills_the_heights_below_A": 0.0, "vectors_A": [[-3.169, 0.0, 0.0], [0.0, -15.8449, 0.0], [1.5845, -2.2183, 0.3169]], "atoms_A": [["W", 2.377, 9.032, -0.158]]}, "atoms_between_A": [["W", 3.971, 6.817, 0.148], ["W", 0.809, 6.817, 0.152], ["W", 7.143, 6.816, 0.153], ["W", 2.403, 4.595, 0.45], ["W", 5.573, 4.597, 0.451], ["W", -0.764, 4.593, 0.456], ["W", 3.985, 2.365, 0.754], ["W", 0.812, 2.363, 0.754], ["W", 7.149, 2.366, 0.756], ["W", 2.376, 0.159, 1.111], ["W", 8.705, 0.159, 1.117], ["W", 5.541, 0.154, 1.125], ["W", -2.411, 13.8, 1.45], ["W", 0.759, 13.803, 1.45], ["W", 3.924, 13.795, 1.462], ["W", -0.835, 11.573, 1.756], ["W", 5.503, 11.578, 1.764], ["W", 2.34, 11.575, 1.768], ["W", 7.104, 9.342, 2.056], ["W", 0.789, 9.335, 2.065], ["W", 3.952, 9.339, 2.075], ["W", -0.76, 7.125, 2.383], ["W", 5.571, 7.133, 2.389], ["W", 2.407, 7.121, 2.397], ["W", 0.842, 4.922, 2.652], ["W", 4.01, 4.929, 2.653], ["W", 7.18, 4.925, 2.656], ["W", 2.419, 2.683, 2.933], ["W", 5.587, 2.682, 2.943], ["W", 8.739, 2.679, 2.955], ["W", 0.753, 0.467, 3.348], ["W", 7.088, 0.464, 3.373], ["W", 3.935, 0.461, 3.378], ["W", -0.862, 14.134, 3.682], ["W", 5.47, 14.143, 3.682], ["W", 2.3, 14.142, 3.709], ["W", 0.712, 11.915, 3.939], ["W", 7.045, 11.91, 3.951], ["W", 3.883, 11.883, 3.971], ["W", -0.835, 9.636, 4.212], ["W", 2.399, 9.622, 4.274], ["W", 5.52, 9.646, 4.294], ["W", 7.209, 7.409, 4.623], ["W", 4.014, 7.429, 4.664], ["W", 0.858, 7.4, 4.675], ["W", 5.663, 5.232, 4.86], ["W", -0.672, 5.228, 4.892], ["W", 2.495, 5.223, 4.893], ["W", 0.909, 3.006, 5.032], ["W", 4.081, 3.008, 5.044], ["W", 7.221, 3.004, 5.078], ["W", 2.246, 0.793, 5.605], ["W", 8.542, 0.758, 5.697], ["W", 5.4, 0.762, 5.814], ["W", -2.555, 14.508, 5.977], ["W", 3.742, 14.439, 5.991], ["W", 0.59, 14.466, 6.037], ["W", 2.198, 12.184, 6.1], ["W", 5.379, 12.302, 6.1], ["W", -0.991, 12.26, 6.127], ["W", 0.671, 9.943, 6.22], ["W", 7.069, 9.892, 6.396], ["W", 4.034, 9.918, 6.633], ["W", 5.73, 7.617, 6.891], ["W", -0.596, 7.722, 7.075], ["W", 2.538, 7.556, 7.119], ["W", 4.227, 5.405, 7.121], ["W", -0.482, 3.039, 7.127], ["W", 2.737, 3.03, 7.144], ["W", 1.039, 5.32, 7.161], ["W", 7.433, 5.51, 7.166], ["W", 5.889, 3.305, 7.23], ["C", 5.63, 9.32, 8.146], ["W", 1.923, 10.05, 8.311], ["W", -0.77, 10.715, 8.349], ["W", 3.457, 12.322, 8.376], ["W", 6.051, 11.397, 8.38], ["W", 5.034, 14.495, 8.408], ["W", 0.775, 12.953, 8.42], ["W", -1.855, 13.669, 8.425], ["W", 2.31, 15.203, 8.503], ["W", 2.829, 0.128, 8.525], ["W", 0.178, 0.867, 8.682], ["W", 7.003, 1.53, 8.928], ["W", 4.287, 2.278, 9.164], ["W", 1.517, 3.141, 9.344], ["W", 8.405, 3.929, 9.392], ["W", 3.097, 5.351, 9.492], ["W", 5.762, 4.631, 9.493], ["W", 4.814, 7.617, 9.57], ["W", 0.495, 6.147, 9.6], ["W", 7.395, 6.836, 9.646], ["W", 2.217, 8.215, 10.055], ["W", -0.397, 8.955, 10.149], ["W", 6.49, 9.699, 10.253], ["W", 3.859, 10.5, 10.363], ["W", 1.234, 11.267, 10.526], ["W", -1.408, 11.985, 10.573], ["W", 5.463, 12.738, 10.622], ["W", 2.818, 13.502, 10.697], ["W", 0.162, 14.217, 10.752], ["W", -2.48, 14.953, 10.814], ["W", 4.383, 15.685, 10.923], ["W", 4.877, 0.541, 11.059], ["W", 2.213, 1.285, 11.186], ["W", 9.062, 2.029, 11.301], ["W", 6.41, 2.767, 11.414], ["W", 3.745, 3.512, 11.547], ["W", 1.093, 4.273, 11.672], ["W", 7.956, 5.017, 11.749], ["W", 5.317, 5.76, 11.825], ["W", 2.713, 6.467, 11.959], ["W", 0.068, 7.205, 12.1], ["W", 6.943, 7.932, 12.167], ["W", 4.329, 8.683, 12.269], ["W", 1.701, 9.429, 12.442], ["W", -0.934, 10.178, 12.54], ["W", 5.952, 10.916, 12.627], ["W", 3.327, 11.673, 12.727], ["W", 0.673, 12.427, 12.836], ["W", -1.97, 13.169, 12.917], ["W", 4.896, 13.9, 13.005], ["W", 2.249, 14.634, 13.108], ["W", -0.403, 15.369, 13.201], ["W", 0.116, 0.255, 13.299], ["W", 6.971, 0.987, 13.411], ["W", 4.324, 1.728, 13.526], ["W", 1.667, 2.46, 13.641], ["W", 8.524, 3.198, 13.746], ["W", 5.882, 3.94, 13.85], ["W", 3.244, 4.678, 13.961], ["W", 0.601, 5.418, 14.075], ["W", 7.463, 6.155, 14.178], ["W", 4.835, 6.896, 14.276], ["W", 2.207, 7.637, 14.401], ["W", -0.432, 8.377, 14.505], ["W", 6.439, 9.122, 14.605], ["W", 3.817, 9.87, 14.713], ["W", 1.182, 10.619, 14.828], ["W", -1.46, 11.36, 14.928], ["W", 5.409, 12.103, 15.033], ["W", 2.773, 12.844, 15.139], ["W", 0.13, 13.584, 15.241], ["W", -2.515, 14.32, 15.339], ["W", 4.347, 15.055, 15.445], ["W", 1.701, 15.789, 15.55], ["W", 2.223, 0.679, 15.657]], "upper_crystal": {"fills_the_heights_above_A": 15.709, "vectors_A": [[-9.507, 0.0, 0.0], [3.169, -15.8449, 0.0], [-2.6408, 0.7394, 0.1056]], "atoms_A": [["W", 9.083, 1.416, 15.762]]}}, "run_times": ["relaxations of the guest in the boundary's holes, on the learned potential PET-MAD (294 atoms): 970 s on 32 vCPUs (AMD EPYC).", "r²SCAN relaxation of the boundary with its guest, in our DFT code (294 atoms): 867 s on 32 vCPUs (Intel Xeon).", "r²SCAN single points of the grains' perfect crystals, in our DFT code (1 atoms): 8 s on 16 vCPUs (AMD EPYC).", "r²SCAN relaxation of the clean boundary, in our DFT code (292 atoms): 333 s on 32 vCPUs (Intel Xeon).", "relaxations of the guest in the perfect crystal's holes, on the learned potential PET-MAD (145 atoms): 57 s on 32 vCPUs (AMD EPYC).", "r²SCAN relaxation of the guest in the perfect crystal, in our DFT code, 2 runs (144 to 145 atoms): 381 to 758 s each on 16 vCPUs (AMD EPYC, Intel Xeon).", "r²SCAN single point of the perfect supercell, in our DFT code (144 atoms): 247 s on 16 vCPUs (Intel Xeon).", "r²SCAN single point of the guest in the perfect crystal, in our DFT code (145 atoms): 94 s on one H100.", "r²SCAN single point of the perfect supercell, in our DFT code (144 atoms): 69 s on one H100.", "PBEsol relaxation of the bulk, in our DFT code (1 atoms): 9 s on one H200.", "PBEsol single point of the guest in the perfect crystal, in our DFT code (145 atoms): 56 s on one H100.", "PBEsol single point of the perfect supercell, in our DFT code (144 atoms): 40 s on one H100.", "RPBE relaxation of the bulk, in our DFT code (1 atoms): 7 s on one H200.", "RPBE single point of the guest in the perfect crystal, in our DFT code (145 atoms): 57 s on one H100.", "RPBE single point of the perfect supercell, in our DFT code (144 atoms): 38 s on one H100.", "r²SCAN single point of the bicrystal with its guests, in our DFT code (294 atoms): 162 s on one H100.", "r²SCAN single points of the grains' perfect crystals, in our DFT code (1 atoms): 14 s on one H100.", "PBEsol single point of the bicrystal with its guests, in our DFT code (294 atoms): 87 s on one H100.", "PBEsol single points of the grains' perfect crystals, in our DFT code (1 atoms): 24 s on one H100.", "RPBE single point of the bicrystal with its guests, in our DFT code (294 atoms): 95 s on one H100.", "RPBE single points of the grains' perfect crystals, in our DFT code (1 atoms): 13 s on one H100.", "r²SCAN single point of the bicrystal, in our DFT code (292 atoms): 171 s on one H100.", "PBEsol single point of the bicrystal, in our DFT code (292 atoms): 103 s on one H100.", "RPBE single point of the bicrystal, in our DFT code (292 atoms): 94 s on one H100.", "r²SCAN transmission in our DFT code, 2 runs (429 to 430 atoms): 804 to 809 s each on one H100.", "PBEsol transmission in our DFT code, 2 runs (429 to 430 atoms): 771 to 794 s each on one H100.", "LAK transmission in our DFT code, 2 runs (429 to 430 atoms): 891 to 926 s each on one H100.", "transmission in our DFT code, with no result as it ran out of memory, 4 runs: 33 to 44 s each on one H100.", "PBEsol+SOC transmission in our DFT code, in which at least one calculation stopped for want of memory, 4 runs: 567 to 2,347 s each on 32 vCPUs (AMD EPYC, Intel Xeon).", "r²SCAN relaxation of the boundary with its guests taken out again, in our DFT code (292 atoms): 663 s on 32 vCPUs (Intel Xeon)."]}